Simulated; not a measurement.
{"property": "hyperfine couplings of a paramagnetic defect, as ESR and ENDOR would see them", "host": "silicon", "formula": "Si", "defect": "Zn on a site of Si next to an interstitial C", "symbol": "Zn_Si–C_i", "charge": -1, "spin_S": "1/2", "method": "Every coupling is calculated by DFT, and not measured, in the plane-wave PAW program VASP 6.6.1 (a patched build), with the tensors as in Szász, Hornos, Marsman and Gali (Phys. Rev. B 88, 075202). Each is under its method's name: the screened hybrid HSE06; DD-PBE0, an unscreened hybrid with a share of 1/ε∞ = 0.089 of exact exchange (with ε∞ from HSE06 in our DFT code); the meta-GGA r²SCAN; or the GGA PBEsol. With less exact exchange a trapped carrier tends to spread further. The cell has 216 sites, on r²SCAN's lattice from our DFT code, with the Γ point alone, a cutoff of 400 eV and the PAW files C, Si_GW and Zn_GW. The starting structure and the spin came from an earlier search over sites, shapes and spins, in r²SCAN and HSE06 in our DFT code. HSE06 relaxed it at that spin, aiming at forces under 0.05 eV/Å. Each method was then made self-consistent at that one structure and spin, from HSE06's orbitals. To show the one k-point's error, which is probably smaller in the hybrids, PBEsol was also run on a 2×2×2 Monkhorst–Pack mesh. The contact term includes VASP's perturbative term for the core's polarisation at C, which VASP finds with a GGA's potential in every method. It leaves out the frozen core's polarisation at Si and Zn. The calculation is scalar-relativistic, with no spin–orbit coupling, and so has no g shift and no orbital term. It has no vibrations either. Nuclear spins, moments and abundances are from EasySpin's table, after Stone (IAEA INDC(NDS)-0658 and 0650). For Zn the quadrupole moment is from Stone's later table (INDC(NDS)-0833).", "lab_check": "For nuclei other than transition-metal guests' own, the method passed its check against 73 measured couplings of 45 centres: HSE06's median error in a coupling's size was 7%, with 65 within 30%. DD-PBE0's was 7%, r²SCAN's 10% and PBEsol's 19%. HSE06's median error in 16 measured quadrupole couplings' sizes was 8%, and 58 of 71 centres had the point group of their source's model. Signs weren't checked, and many of the measured values were read from abstracts or from others' tables. Another 8 measured centres have no finished calculation.", "known_error": "In tests in HSE06 on a few centres, the largest coupling of the atom with the most spin changed by up to 7% in a cell twice as large (5 centres, in SiC, AlN, Si₃N₄ and HfO₂), by up to 3% with a higher cutoff and finer grids (9 centres), and by under 1% when relaxed further (10). In the first two of those tests, weaker couplings changed by up to 11% and 6%. All of those were at the Γ point. For five more centres in smaller cells of InGaZnO₄, In₂O₃ and ZnO, three of them at a mean-value point, the higher cutoff and finer grids changed none by over 4%. In narrower gaps the spin reaches further, and the errors are larger: for Se⁺ in Si, in PBEsol, 512 sites on a mesh changed the nearest Si's coupling by about 20%, and a weaker one by over a factor of two. Each PAW file was tested on a few small radicals or free ions, against all-electron X2C in PySCF in the same functional, with the coupling's operator by our own code. Each isotope below has VASP's error in a for the worst test with s-like spin, and for the worst with pure p or d spin, whose a comes from polarisation alone, where there was such a test. Those errors are percentages of the all-electron HSE06 value, and a positive one lies on the side away from zero. With p or d spin, much of r²SCAN's and PBEsol's difference from HSE06 in a is this error in the core's treatment, so b and the atoms' spins compare the functionals more fairly. The field gradients weren't tested in that way. Quadrupole couplings of B, Zn, Ga, Ge and In may be somewhat off. Searching 61 defects again, with three times the random moves, found a lower state at 7 of their 183 stable charges (4%).", "definitions": "Couplings are for H = S·A·I, with the state's whole spin S, and include the sign of the isotope's magnetic moment. The isotropic part a is the contact term. The axial part b is half of the dipolar principal value of largest size, so an axial tensor has a + 2b along its axis and a − b across it. At g = 2, 28.0 MHz splits a line by 1 mT. Vzz is the electric field gradient's principal value of largest size, and η is |Vxx − Vyy|/|Vzz|. In the methods other than HSE06, b and Vzz are from the principal values whose axes lie nearest to HSE06's. An atom's spin is the net spin, in electrons, of all the space that is nearer to it than to any other atom, so a vacancy's is shared among its neighbours. The parts by angular momentum are those within its PAW sphere, which misses much of a diffuse orbital and can take in some of a neighbour's. Places are in Å from the defect's middle. They and the axes are in the Cartesian frame of the primitive cell below. A small v is a vacancy.", "notes": ["The search met a lower state, at this charge or another, in which the host had rearranged further or another defect had formed. That state wasn't taken as a start."], "structure_in_HSE06": {"in_words": "One Zn lies 0.69 Å from a 4-fold site of Si, with 1 C at 1.94 Å and 4 Si at 2.29 to 2.89 Å. One C lies between the sites, with 2 Si at 1.79 to 1.80 Å and 1 Zn at 1.94 Å. Those two atoms are 1.94 Å apart.", "atoms_as_element_x_y_z_spin": ["Zn -0.97 0.00 -0.01 0.01", "C 0.97 0.00 0.01 0.59", "Si 1.33 1.24 1.24 0.01", "Si 1.33 -1.24 -1.24 0.01", "Si -1.83 1.50 -1.51 0.04", "Si -1.82 -1.50 1.50 0.04", "Si 2.53 -0.03 2.78 0.03", "Si 2.53 -2.78 0.03 0.03", "Si 2.53 2.77 -0.03 0.03", "Si 2.53 0.03 -2.78 0.03"]}, "spin_on_all_atoms_by_element": {"HSE06": {"C": 0.59, "Si": 0.4, "Zn": 0.01}, "DD-PBE0": {"C": 0.51, "Si": 0.48, "Zn": 0.01}, "r²SCAN": {"C": 0.57, "Si": 0.42, "Zn": 0.01}, "PBEsol": {"C": 0.4, "Si": 0.58, "Zn": 0.02}, "PBEsol on the mesh": {"C": 0.43, "Si": 0.55, "Zn": 0.02}}, "isotopes": {"¹³C": {"I": "1/2", "γ/2π_MHz/T": 10.708, "natural_abundance_percent": 1.07, "tests_on_radicals": {"with s-like spin": {"all_electron_a_in_HSE06_MHz": 288, "VASP's_error_percent": {"HSE06": 1, "r²SCAN": 9, "PBEsol": 5}}, "with pure p spin": {"all_electron_a_in_HSE06_MHz": 83.2, "VASP's_error_percent": {"HSE06": 5, "r²SCAN": 40, "PBEsol": 19}}, "VASP's_error_in_b_in_HSE06_percent": 3}}, "⁶⁷Zn": {"I": "5/2", "γ/2π_MHz/T": 2.669, "Q_barn": 0.122, "natural_abundance_percent": 4.1, "tests_on_radicals": {"with s-like spin": {"all_electron_a_in_HSE06_MHz": 577, "VASP's_error_percent": {"HSE06": -2, "r²SCAN": -1, "PBEsol": 0}}, "VASP's_error_in_b_in_HSE06_percent": 3}}, "²⁹Si": {"I": "1/2", "γ/2π_MHz/T": -8.465, "natural_abundance_percent": 4.6832, "tests_on_radicals": {"with s-like spin": {"all_electron_a_in_HSE06_MHz": -416, "VASP's_error_percent": {"HSE06": 1, "r²SCAN": -5, "PBEsol": 2}}, "with pure p spin": {"all_electron_a_in_HSE06_MHz": -145, "VASP's_error_percent": {"HSE06": 3, "r²SCAN": -15, "PBEsol": 8}}, "VASP's_error_in_b_in_HSE06_percent": -1}}}, "about_the_shells": "No symmetry was imposed on the runs. The approximate point group has those of the crystal's operations that keep the nearby atoms within 0.07 Å (0.2 Å in a flexible network, if its bonds match), and the main spins and their couplings within 15%, in HSE06 or on a mesh if one was run. Spins and tensors are averaged over it, since the supercell and its k-point often have less symmetry than the defect. Where they split like nuclei by more than that, the group found is too low. A shell is the nuclei of one element that lie about as far from the defect's middle and whose principal values match within about 5% of the largest, by symmetry or by chance. Its values are their mean, and its place, neighbours and axis are those of one of them. Only the defect's own atoms, those with the most spin and the most strongly coupled are given, and none that lies nearly as close to the defect's image in the next cell. The values are for one frozen structure, whose spin can be gathered on fewer atoms than ESR finds. A real centre that hops or tunnels between like distortions shows their average, and one on another of the host's sites may differ.", "approximate_point_group": "C2v", "shells": [{"nucleus": "¹³C", "count": 1, "role": "the defect's own and the one with the most spin in HSE06", "place_Å": "0.97 0.00 0.01", "neighbours": "2 Si at 1.79 to 1.80 Å and 1 Zn at 1.94 Å", "spin_on_each_atom": {"HSE06": 0.591, "DD-PBE0": 0.51, "r²SCAN": 0.569, "PBEsol": 0.403, "PBEsol on the mesh": 0.431}, "spin_in_its_sphere_in_HSE06": {"s": 0.018, "p": 0.292}, "isotropic_a_MHz": {"HSE06": 58.8, "DD-PBE0": 44.7, "r²SCAN": 108, "PBEsol": 34.0, "PBEsol on the mesh": 36.9}, "core's_part_of_a_in_HSE06_MHz": -61.0, "axial_b_MHz": {"HSE06": 49.9, "DD-PBE0": 44.0, "r²SCAN": 50.3, "PBEsol": 33.9, "PBEsol on the mesh": 36.4}, "principal_values_in_HSE06_MHz": [159, 10.9, 6.84], "axis_of_b_in_HSE06": "0.00 0.71 -0.71"}, {"nucleus": "⁶⁷Zn", "count": 1, "role": "the defect's own", "place_Å": "-0.97 0.00 -0.01", "from_the_nearest_atom_with_the_most_spin_Å": 1.94, "neighbours": "1 C at 1.94 Å and 2 Si at 2.29 Å", "spin_on_each_atom": {"HSE06": 0.007, "DD-PBE0": 0.013, "r²SCAN": 0.007, "PBEsol": 0.019, "PBEsol on the mesh": 0.022}, "spin_in_its_sphere_in_HSE06": {"s": -0.005, "p": -0.005, "d": 0.02}, "isotropic_a_MHz": {"HSE06": -21.7, "DD-PBE0": -17.7, "r²SCAN": -19.3, "PBEsol": -13.1, "PBEsol on the mesh": -13.8}, "axial_b_MHz": {"HSE06": -2.19, "DD-PBE0": -2.39, "r²SCAN": -2.16, "PBEsol": -2.43, "PBEsol on the mesh": -2.68}, "principal_values_in_HSE06_MHz": [-26.0, -20.3, -18.7], "axis_of_b_in_HSE06": "0.00 0.71 0.71", "quadrupole_coupling_eQVzz/h_MHz": {"HSE06": 58.5, "DD-PBE0": 56.7, "r²SCAN": 57.3, "PBEsol": 54.2, "PBEsol on the mesh": 54.5}, "η_in_HSE06": 0.06}, {"nucleus": "²⁹Si", "count": 2, "place_Å": "-1.82 -1.50 1.50", "from_the_nearest_atom_with_the_most_spin_Å": 3.5, "neighbours": "1 Zn at 2.29 Å and 3 Si at 2.32 to 2.33 Å", "spin_on_each_atom": {"HSE06": 0.035, "DD-PBE0": 0.038, "r²SCAN": 0.034, "PBEsol": 0.039, "PBEsol on the mesh": 0.048}, "spin_in_its_sphere_in_HSE06": {"s": 0.006, "p": 0.013}, "isotropic_a_MHz": {"HSE06": -57.8, "DD-PBE0": -58.3, "r²SCAN": -57.8, "PBEsol": -58.9, "PBEsol on the mesh": -57.8}, "axial_b_MHz": {"HSE06": -4.33, "DD-PBE0": -4.64, "r²SCAN": -3.95, "PBEsol": -4.61, "PBEsol on the mesh": -5.96}, "principal_values_in_HSE06_MHz": [-66.5, -53.5, -53.5], "axis_of_b_in_HSE06": "0.66 0.53 -0.53"}, {"nucleus": "²⁹Si", "count": 4, "place_Å": "2.53 -2.78 0.03", "from_the_nearest_atom_with_the_most_spin_Å": 3.19, "neighbours": "4 Si at 2.33 to 2.36 Å", "spin_on_each_atom": {"HSE06": 0.03, "DD-PBE0": 0.03, "r²SCAN": 0.03, "PBEsol": 0.029, "PBEsol on the mesh": 0.027}, "spin_in_its_sphere_in_HSE06": {"s": 0.004, "p": 0.009, "d": 0.001}, "isotropic_a_MHz": {"HSE06": -38.5, "DD-PBE0": -35.0, "r²SCAN": -38.6, "PBEsol": -30.3, "PBEsol on the mesh": -29.2}, "axial_b_MHz": {"HSE06": -3.27, "DD-PBE0": -3.08, "r²SCAN": -3.26, "PBEsol": -2.75, "PBEsol on the mesh": -2.58}, "principal_values_in_HSE06_MHz": [-45.1, -35.9, -34.6], "axis_of_b_in_HSE06": "0.54 -0.51 0.67"}, {"nucleus": "²⁹Si", "count": 2, "place_Å": "1.33 -1.24 -1.24", "from_the_nearest_atom_with_the_most_spin_Å": 1.8, "neighbours": "1 C at 1.80 Å and 3 Si at 2.33 to 2.46 Å", "spin_on_each_atom": {"HSE06": 0.01, "DD-PBE0": 0.014, "r²SCAN": 0.005, "PBEsol": 0.017, "PBEsol on the mesh": 0.018}, "spin_in_its_sphere_in_HSE06": {"s": -0.004, "p": -0.013, "d": 0.013}, "isotropic_a_MHz": {"HSE06": 32.8, "DD-PBE0": 25.1, "r²SCAN": 32.8, "PBEsol": 17.1, "PBEsol on the mesh": 17.5}, "axial_b_MHz": {"HSE06": -0.64, "DD-PBE0": -0.39, "r²SCAN": -0.76, "PBEsol": -0.15, "PBEsol on the mesh": -0.17}, "principal_values_in_HSE06_MHz": [34.1, 32.8, 31.5]}, {"nucleus": "²⁹Si", "count": 4, "place_Å": "3.84 4.12 1.36", "from_the_nearest_atom_with_the_most_spin_Å": 5.2, "neighbours": "4 Si at 2.34 to 2.36 Å", "spin_on_each_atom": {"HSE06": 0.013, "DD-PBE0": 0.013, "r²SCAN": 0.014, "PBEsol": 0.013, "PBEsol on the mesh": 0.013}, "spin_in_its_sphere_in_HSE06": {"s": 0.002, "p": 0.004}, "isotropic_a_MHz": {"HSE06": -15.9, "DD-PBE0": -17.2, "r²SCAN": -17.5, "PBEsol": -19.2, "PBEsol on the mesh": -15.8}, "axial_b_MHz": {"HSE06": -1.37, "DD-PBE0": -1.31, "r²SCAN": -1.37, "PBEsol": -1.16, "PBEsol on the mesh": -1.35}, "principal_values_in_HSE06_MHz": [-18.7, -14.7, -14.4], "axis_of_b_in_HSE06": "0.52 0.63 0.58"}, {"nucleus": "²⁹Si", "count": 4, "place_Å": "-1.64 4.04 1.33", "from_the_nearest_atom_with_the_most_spin_Å": 4.99, "neighbours": "4 Si at 2.36 to 2.37 Å", "spin_on_each_atom": {"HSE06": 0.002, "DD-PBE0": 0.002, "r²SCAN": 0.002, "PBEsol": 0.003, "PBEsol on the mesh": 0.003}, "spin_in_its_sphere_in_HSE06": {"s": 0.001}, "isotropic_a_MHz": {"HSE06": -8.15, "DD-PBE0": -10.2, "r²SCAN": -10.0, "PBEsol": -13.3, "PBEsol on the mesh": -13.3}, "axial_b_MHz": {"HSE06": -0.21, "DD-PBE0": -0.24, "r²SCAN": -0.24, "PBEsol": -0.3, "PBEsol on the mesh": -0.27}, "principal_values_in_HSE06_MHz": [-8.57, -8.02, -7.85], "axis_of_b_in_HSE06": "-0.32 0.95 -0.01"}, {"nucleus": "²⁹Si", "count": 2, "place_Å": "-0.25 -2.58 -2.58", "from_the_nearest_atom_with_the_most_spin_Å": 3.84, "neighbours": "4 Si at 2.37 to 2.46 Å", "spin_on_each_atom": {"HSE06": 0.002, "DD-PBE0": 0.003, "r²SCAN": 0.003, "PBEsol": 0.004, "PBEsol on the mesh": 0.005}, "spin_in_its_sphere_in_HSE06": {"s": -0.001, "p": -0.001}, "isotropic_a_MHz": {"HSE06": 6.48, "DD-PBE0": 5.38, "r²SCAN": 5.31, "PBEsol": 4.98, "PBEsol on the mesh": 4.79}, "axial_b_MHz": {"HSE06": 0.05, "DD-PBE0": 0.04, "r²SCAN": 0.05, "PBEsol": 0.02, "PBEsol on the mesh": -0.05}, "principal_values_in_HSE06_MHz": [6.57, 6.47, 6.4]}], "agreement_between_methods": {"about": "Each is against HSE06. The overlap is 1 − Σ|s − s′|/Σ(|s| + |s′|) over all atoms, and is 1 where their spins are the same. The counts and the mean are over the shells above that have a principal value of 5 MHz or more in HSE06, and the mean is of the changes' sizes, in the principal value whose axis lies nearest to that of HSE06's largest.", "DD-PBE0": {"overlap_of_the_atoms'_spins": 0.92, "shells_with_the_same_sign_of_a": "8 of 8", "same_strongest_shell": true, "mean_change_in_the_largest_principal_value_percent": 14}, "r²SCAN": {"overlap_of_the_atoms'_spins": 0.96, "shells_with_the_same_sign_of_a": "8 of 8", "same_strongest_shell": true, "mean_change_in_the_largest_principal_value_percent": 11}, "PBEsol": {"overlap_of_the_atoms'_spins": 0.81, "shells_with_the_same_sign_of_a": "8 of 8", "same_strongest_shell": true, "mean_change_in_the_largest_principal_value_percent": 30}}, "host_crystal": {"space_group": "Fd-3m", "primitive_cell_Å": ["0.0000 2.7221 -2.7221", "-2.7221 -2.7221 0.0000", "0.0000 2.7221 2.7221"], "supercell_matrix": [[-3, -6, -3], [-3, 0, 3], [-3, 0, -3]], "nearest_image_Å": 16.3}, "run_times": ["a rough start in PBEsol or PBEsol+U, an HSE06 relaxation, and the couplings in HSE06 and then in the three other methods, and in PBEsol on a mesh, in VASP (217 atoms): 5,499 s on 32 vCPUs (AMD EPYC)."]}